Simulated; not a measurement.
{"material": "amorphous SiO₂/largely crystalline HfO₂ with an oxide layer of 75% Ba and 25% V", "family": "dipole layers between amorphous silica and largely crystalline hafnia", "design": {"dopant": "V", "codopant": "Ba", "share": 75}, "added_cations_1e14_per_cm2": {"Ba": 5.44, "V": 1.81}, "method": "Learned potentials made this structure. NEP89 quenched the two films, and PET-MAD relaxed them, and then, with every mass set to 25 u, melted the middle of the stack at 5000 K, held it at 3200 K for 4.5 ps, cooled it to 1400 K in 9 ps and then to 100 K, and relaxed it. r²SCAN at 500 eV (PAW, Γ point, dipole correction) then relaxed it for up to 12 steps, towards 0.12 eV/Å. Atoms tagged 0 stayed where the potentials put them, and those tagged 2 moved as one body. The undoped stacks' and crystalline oxides' values were calculated beforehand in the DFT code, with the same PAW files. A threshold shift is the vacuum step of a blank, which is the same stack with a layer of HfO₂, less this stack's.", "check_against_measurements": "This method missed its check: for six elements, differences between mean shifts were 0.32 V off, where 0.25 was allowed and predicting no change gives 0.44. That supports a large change's direction, and not its size. The other quantities are unchecked. No measured shift was compared for Ba. No measured shift was compared for V.", "limits": "There is no silicon channel, gate metal or fixed charge, and the layer was put at the interface by hand. The potentials have no explicit long-range electrostatics. PET-MAD's energies favour large dipoles more than r²SCAN's do, so it probably exaggerates differences between layers. The slab's free faces can set its gap. The melt's height is fixed by an assumed volume for each oxide, which the added thickness mostly repeats.", "note": "This is one small glass. Its step scatters from glass to glass by 0.6 to 1.2 V, depending on the layer, so only the mean of many is a prediction. A state's shares are as the DFT code divides it among the atoms, and another division would give other shares.", "zero_of_the_shifts": "The blank only adds HfO₂ to HfO₂, which should shift nothing, yet its vacuum step lies 0.26 ± 0.05 V from that of the stack with no layer, for an unknown cause. So the zero of these shifts is unsure by about that much, and those from the blank were mostly more negative than the measured ones.", "threshold_shift_of_all_cells_V": {"mean": -1.229, "standard_error": 0.091, "cells": 128, "mean_from_the_stack_with_no_layer": -0.965}, "r2SCAN": {"vacuum_step_hafnia_less_silica_eV": 0.318, "slab_gap_eV": 2.745, "highest_filled_state_shares": {"Si": 0.0, "O": 0.95, "Hf": 0.05, "Ba": 0.0, "V": 0.0}, "lowest_empty_state_shares": {"Si": 0.01, "O": 0.3, "Hf": 0.01, "Ba": 0.01, "V": 0.67}, "threshold_shift_V": -1.17, "largest_force_left_eV_per_angstrom": 0.103, "dopants": {"Ba": {"effective_coordination_number": 5.91, "oxygen_bond_angstrom": 2.705, "share_of_its_oxygens_on_Si": 0.52, "share_of_its_oxygens_on_Hf": 0.48}, "V": {"effective_coordination_number": 3.78, "oxygen_bond_angstrom": 1.707, "share_of_its_oxygens_on_Si": 0.25, "share_of_its_oxygens_on_Hf": 0.5}}, "Si_O_Si_bridges": 43, "oxygens_on_one_Si": 10, "O_O_bonds": 0}, "structure_from_the_learned_potentials": {"cell_angstrom": [10.5, 10.5, 30.0], "elements": "Si O Si O O O O O O Si O O O O Si Si O Si O Si O O O O Si O Si Si O O Si O O Si Si Si O O O Si O Si O O O Si Si Si Si O O O O O O O O O O O Si Si O O Si O O Si O O O O O O O Hf Hf O O Hf O O O Hf O O Hf O Hf O O Hf O Hf O O Hf Hf O O Hf O O Hf O O O O Hf Hf Hf O O O O O Hf O Hf O O O O O O O O Hf Hf O O O Hf Hf Hf O O O O O O Hf Hf O O O O Ba O O O O O O Ba Ba Ba V O O Ba Ba V", "tags": "0001010000110101000111100111100111110110010100100001100100011101111000111121211111212121212121111122121121212222111221222221121112212212122212221111111111111111111", "positions_angstrom": [[9.522, 5.212, 6.681], [1.116, 10.161, 7.891], [8.882, 2.516, 6.674], [9.586, 7.252, 10.866], [2.77, 6.05, 5.848], [8.59, 3.002, 12.914], [8.828, 3.955, 5.897], [6.67, 3.954, 9.247], [2.35, 8.626, 5.966], [1.227, 9.735, 6.302], [1.17, 0.34, 16.813], [6.101, 6.996, 14.735], [7.623, 1.512, 6.407], [4.155, 8.419, 10.207], [9.323, 7.994, 6.621], [3.323, 4.484, 9.475], [2.025, 3.406, 5.586], [4.542, 7.228, 9.131], [2.175, 1.933, 7.637], [2.763, 9.171, 10.572], [0.215, 1.371, 9.426], [2.043, 4.477, 10.389], [1.432, 8.294, 10.139], [5.944, 7.46, 8.313], [6.15, 8.318, 6.933], [2.847, 9.456, 12.193], [8.973, 7.57, 12.414], [10.325, 8.178, 9.706], [2.601, 0.22, 9.938], [8.635, 5.38, 8.048], [1.447, 2.0, 6.179], [3.69, 1.056, 13.523], [8.626, 1.312, 10.788], [6.562, 8.268, 13.911], [8.044, 2.709, 11.474], [9.295, 9.582, 14.472], [1.71, 0.561, 5.459], [4.228, 3.122, 9.764], [5.176, 9.245, 13.678], [3.375, 7.465, 6.417], [9.518, 6.581, 5.838], [2.978, 2.295, 14.386], [7.717, 8.217, 6.513], [2.836, 6.267, 15.336], [3.365, 7.484, 8.042], [2.111, 4.739, 6.562], [1.514, 9.491, 16.021], [8.258, 4.146, 9.024], [6.875, 0.624, 7.573], [3.033, 4.495, 7.858], [9.944, 7.774, 8.127], [6.438, 2.47, 11.179], [9.509, 0.637, 14.507], [5.924, 9.937, 7.025], [8.842, 2.826, 8.272], [9.758, 9.637, 10.096], [4.935, 7.755, 5.961], [0.576, 4.932, 7.06], [10.242, 9.147, 5.932], [9.415, 6.387, 13.387], [9.237, 0.537, 9.502], [5.766, 2.703, 9.69], [5.98, 1.523, 8.565], [7.34, 7.886, 12.486], [3.679, 9.911, 13.571], [8.772, 3.964, 10.559], [9.642, 9.005, 12.938], [1.67, 0.915, 8.789], [10.326, 1.927, 6.302], [8.086, 10.448, 8.418], [4.366, 5.762, 9.758], [2.651, 9.512, 14.798], [10.07, 0.915, 18.853], [4.987, 10.262, 16.943], [1.43, 4.424, 24.537], [1.24, 10.123, 18.851], [8.435, 5.869, 23.007], [9.986, 8.866, 18.75], [8.389, 6.141, 20.679], [10.154, 7.482, 20.324], [10.273, 3.61, 18.8], [1.34, 0.836, 20.792], [6.678, 2.033, 22.531], [10.201, 2.264, 20.418], [1.423, 1.98, 24.474], [4.92, 3.382, 20.688], [3.178, 3.276, 24.113], [1.395, 6.075, 20.874], [6.68, 3.283, 24.117], [1.443, 3.354, 20.718], [4.933, 9.674, 24.534], [3.189, 2.109, 20.356], [10.176, 7.276, 22.516], [3.138, 7.388, 20.447], [8.494, 0.886, 20.951], [1.526, 8.574, 20.223], [8.457, 10.086, 19.388], [5.19, 10.375, 19.047], [6.683, 10.003, 22.72], [8.436, 9.681, 24.531], [6.724, 2.37, 20.402], [3.183, 4.747, 22.721], [3.163, 6.165, 18.883], [6.667, 7.469, 20.301], [10.179, 10.002, 22.71], [5.017, 0.864, 20.853], [3.178, 2.026, 22.526], [6.673, 3.76, 18.861], [4.933, 0.617, 23.011], [10.183, 8.53, 24.099], [1.43, 0.614, 22.999], [10.171, 2.03, 22.52], [4.675, 8.591, 19.998], [1.451, 2.487, 13.936], [8.476, 3.412, 20.545], [8.431, 1.988, 24.483], [4.933, 5.865, 23.01], [3.12, 3.614, 18.958], [3.184, 8.528, 24.104], [6.693, 7.281, 22.525], [3.186, 7.274, 22.521], [3.185, 9.999, 22.713], [4.927, 4.426, 24.541], [4.851, 1.988, 18.245], [8.43, 8.626, 20.77], [1.432, 7.233, 24.469], [6.796, 8.973, 18.84], [1.455, 4.748, 19.232], [8.436, 4.821, 18.908], [8.442, 7.237, 24.482], [6.682, 4.754, 22.728], [6.978, 0.959, 18.95], [8.43, 0.621, 23.005], [1.432, 5.86, 23.003], [4.903, 4.756, 19.169], [4.926, 1.983, 24.487], [10.278, 6.138, 18.823], [4.938, 7.234, 24.48], [8.432, 4.431, 24.538], [10.181, 4.748, 22.717], [4.95, 6.116, 20.858], [6.688, 8.531, 24.11], [10.178, 3.277, 24.109], [1.434, 9.674, 24.524], [0.061, 8.922, 15.358], [6.017, 2.144, 15.767], [1.972, 8.547, 17.245], [0.448, 4.65, 12.231], [3.204, 1.898, 15.957], [4.543, 4.878, 16.895], [7.777, 9.042, 14.781], [1.684, 4.441, 16.8], [3.116, 0.388, 19.082], [3.635, 3.81, 14.392], [10.47, 6.496, 16.274], [4.658, 7.644, 16.813], [6.919, 4.488, 14.959], [3.141, 4.757, 15.912], [6.499, 6.237, 18.746], [8.607, 4.761, 16.894], [0.391, 0.821, 12.368], [10.231, 2.38, 16.371], [4.808, 1.48, 16.657]]}, "structure_after_r2SCAN": {"cell_angstrom": [10.5, 10.5, 30.0], "elements": "Si O Si O O O O O O Si O O O O Si Si O Si O Si O O O O Si O Si Si O O Si O O Si Si Si O O O Si O Si O O O Si Si Si Si O O O O O O O O O O O Si Si O O Si O O Si O O O O O O O Hf Hf O O Hf O O O Hf O O Hf O Hf O O Hf O Hf O O Hf Hf O O Hf O O Hf O O O O Hf Hf Hf O O O O O Hf O Hf O O O O O O O O Hf Hf O O O Hf Hf Hf O O O O O O Hf Hf O O O O Ba O O O O O O Ba Ba Ba V O O Ba Ba V", "tags": "0001010000110101000111100111100111110110010100100001100100011101111000111121211111212121212121111122121121212222111221222221121112212212122212221111111111111111111", "positions_angstrom": [[9.522, 5.212, 6.681], [1.116, 10.161, 7.891], [8.882, 2.516, 6.674], [9.568, 7.11, 10.725], [2.77, 6.05, 5.848], [8.612, 2.909, 12.914], [8.828, 3.955, 5.897], [6.67, 3.954, 9.247], [2.35, 8.626, 5.966], [1.227, 9.735, 6.302], [1.169, 0.004, 16.582], [6.014, 6.695, 14.502], [7.623, 1.512, 6.407], [4.181, 8.442, 10.158], [9.323, 7.994, 6.621], [3.332, 4.48, 9.473], [2.025, 3.406, 5.586], [4.542, 7.228, 9.131], [2.175, 1.933, 7.637], [2.75, 9.123, 10.491], [0.208, 1.34, 9.422], [2.04, 4.474, 10.358], [1.431, 8.246, 10.052], [5.944, 7.46, 8.313], [6.15, 8.318, 6.933], [2.772, 9.28, 12.101], [8.918, 7.323, 12.259], [10.32, 8.122, 9.688], [2.608, 0.191, 9.908], [8.635, 5.38, 8.048], [1.447, 2.0, 6.179], [3.715, 0.804, 13.367], [8.617, 1.26, 10.776], [6.508, 7.975, 13.72], [8.067, 2.664, 11.468], [9.229, 9.282, 14.308], [1.71, 0.561, 5.459], [4.237, 3.121, 9.757], [5.165, 8.99, 13.462], [3.375, 7.465, 6.417], [9.518, 6.581, 5.838], [2.954, 2.02, 14.194], [7.717, 8.217, 6.513], [2.746, 5.944, 15.054], [3.365, 7.484, 8.042], [2.111, 4.739, 6.562], [1.494, 9.155, 15.801], [8.258, 4.146, 9.024], [6.875, 0.624, 7.573], [3.033, 4.495, 7.858], [9.944, 7.774, 8.127], [6.452, 2.453, 11.176], [9.389, 0.342, 14.339], [5.924, 9.937, 7.025], [8.842, 2.826, 8.272], [9.751, 9.582, 10.078], [4.935, 7.755, 5.961], [0.576, 4.932, 7.06], [10.242, 9.147, 5.932], [9.375, 6.142, 13.218], [9.237, 0.492, 9.506], [5.775, 2.701, 9.7], [5.98, 1.523, 8.565], [7.287, 7.618, 12.289], [3.682, 9.666, 13.434], [8.778, 3.923, 10.554], [9.568, 8.756, 12.764], [1.67, 0.915, 8.789], [10.326, 1.927, 6.302], [8.086, 10.448, 8.418], [4.364, 5.764, 9.752], [2.662, 9.224, 14.628], [9.986, 0.466, 18.544], [4.919, 9.894, 16.626], [1.372, 3.927, 24.215], [1.184, 9.705, 18.598], [8.377, 5.372, 22.685], [9.943, 8.403, 18.43], [8.312, 5.674, 20.349], [10.106, 7.037, 20.028], [10.207, 3.166, 18.517], [1.265, 0.354, 20.466], [6.62, 1.537, 22.209], [10.131, 1.794, 20.116], [1.365, 1.484, 24.152], [4.854, 2.925, 20.381], [3.121, 2.78, 23.791], [1.351, 5.61, 20.563], [6.622, 2.786, 23.795], [1.392, 2.875, 20.403], [4.875, 9.178, 24.212], [3.145, 1.664, 20.041], [10.119, 6.779, 22.194], [3.077, 6.927, 20.144], [8.431, 0.407, 20.631], [1.468, 8.116, 19.923], [8.394, 9.615, 19.065], [5.135, 9.921, 18.744], [6.625, 9.506, 22.398], [8.378, 9.184, 24.209], [6.66, 1.903, 20.092], [3.125, 4.25, 22.4], [3.095, 5.72, 18.569], [6.596, 7.004, 19.98], [10.121, 9.506, 22.388], [4.975, 0.397, 20.534], [3.12, 1.529, 22.204], [6.629, 3.321, 18.569], [4.875, 0.121, 22.689], [10.125, 8.033, 23.778], [1.373, 0.118, 22.677], [10.114, 1.533, 22.198], [4.602, 8.126, 19.652], [1.41, 2.183, 13.783], [8.416, 2.941, 20.254], [8.373, 1.491, 24.161], [4.875, 5.369, 22.688], [3.062, 3.163, 18.636], [3.126, 8.032, 23.782], [6.635, 6.785, 22.203], [3.128, 6.778, 22.199], [3.127, 9.502, 22.391], [4.869, 3.93, 24.22], [4.826, 1.578, 18.012], [8.369, 8.155, 20.444], [1.374, 6.736, 24.147], [6.73, 8.508, 18.511], [1.404, 4.292, 18.938], [8.396, 4.36, 18.648], [8.384, 6.741, 24.16], [6.624, 4.257, 22.406], [6.922, 0.495, 18.636], [8.373, 0.125, 22.683], [1.374, 5.364, 22.681], [4.844, 4.301, 18.866], [4.868, 1.487, 24.165], [10.232, 5.684, 18.553], [4.88, 6.737, 24.158], [8.374, 3.935, 24.216], [10.124, 4.251, 22.395], [4.888, 5.652, 20.536], [6.63, 8.034, 23.788], [10.12, 2.781, 23.787], [1.376, 9.178, 24.202], [0.039, 8.631, 15.119], [5.984, 1.784, 15.526], [1.922, 8.155, 16.982], [0.552, 4.459, 12.304], [3.179, 1.671, 15.766], [4.479, 4.514, 16.585], [7.731, 8.701, 14.622], [1.602, 4.105, 16.513], [3.075, -0.056, 18.782], [3.564, 3.541, 14.088], [10.386, 6.211, 16.098], [4.599, 7.244, 16.616], [6.808, 4.174, 14.794], [3.056, 4.438, 15.634], [6.399, 5.802, 18.416], [8.569, 4.384, 16.623], [0.366, 0.52, 12.306], [10.153, 2.05, 16.134], [4.772, 1.121, 16.412]]}, "run_times": ["melt and quench of 2 cells with the learned potential PET-MAD, 64 runs (163 atoms): 2,195 to 5,053 s each on 4 vCPUs (AMD EPYC, Intel Xeon).", "r²SCAN relaxation, 128 runs (163 atoms): 127 to 901 s each on 16 vCPUs (AMD EPYC, Intel Xeon).", "HSE06 single point, 4 runs (163 atoms): 440 to 866 s each on 16 vCPUs (AMD EPYC, Intel Xeon)."]}